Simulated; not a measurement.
{"formula": "Gd2Ir3Al9", "space_group": "Cmcm", "property": "electric field gradients and quadrupole couplings", "method": {"name": "r²SCAN", "program": "dft", "known_error": "These runs use the DFT code's usual PAW data, as the ground state did."}, "notes": ["The gradients are for atoms at rest. Vzz is the tensor's principal value of largest size. A coupling is the size of eQVzz/h, for the isotope's tabulated quadrupole moment Q (Stone, IAEA, INDC(NDS)-0833, 2021). A site's number counts its element's sites in the structure's order.", "Spin–orbit coupling is left out, which can move the gradients at and beside Gd and Ir. In our tests it moved some heavy elements' by next to nothing, and Bi's in Bi₂Se₃ by over half.", "The gradient at Gd is less sure than the known error says: in our tests on three metals, Gd's was 0.4 to 1.6 times the measured one.", "The gradients are those of the magnetic state, whose order, uneven filling of the orbitals or slight distortion can give a site a gradient or an asymmetry that the structure's symmetry forbids. Where it makes a site's atoms differ, the largest is given. An NQR line leaves out the hyperfine field of that order, which would split it.", "The remaining notes are on the crystal's structure and ground state.", "r²SCAN can choose the wrong magnetic order in a metal."], "caution": "Some of these results are doubtful; see the notes after them.", "values": {"sites": {"Gd": {"Vzz_1e21_V_per_m2": -2.49, "asymmetry": 0.59, "isotope": "155Gd", "quadrupole_coupling_size_MHz": 76.5, "highest_NQR_line_MHz": 40.4}, "Ir1": {"Vzz_1e21_V_per_m2": -3.86, "asymmetry": 0.51, "Vzz_axis": "towards a neighbouring Al", "isotope": "191Ir", "quadrupole_coupling_size_MHz": 76.1, "highest_NQR_line_MHz": 39.7}, "Ir2": {"Vzz_1e21_V_per_m2": 2.21, "asymmetry": 0.28, "Vzz_axis": "at 46° to its shortest bond (to Al)", "isotope": "191Ir", "quadrupole_coupling_size_MHz": 43.7, "highest_NQR_line_MHz": 22.1}, "Al1": {"Vzz_1e21_V_per_m2": 1.89, "asymmetry": 0.98, "isotope": "27Al", "quadrupole_coupling_size_MHz": 6.69, "highest_NQR_line_MHz": 1.78}, "Al2": {"Vzz_1e21_V_per_m2": 4.28, "asymmetry": 0.04, "isotope": "27Al", "quadrupole_coupling_size_MHz": 15.2, "highest_NQR_line_MHz": 4.55}, "Al3": {"Vzz_1e21_V_per_m2": 2.14, "asymmetry": 0.94, "isotope": "27Al", "quadrupole_coupling_size_MHz": 7.6, "highest_NQR_line_MHz": 2.03}, "Al4": {"Vzz_1e21_V_per_m2": 2.33, "asymmetry": 0.02, "isotope": "27Al", "quadrupole_coupling_size_MHz": 8.25, "highest_NQR_line_MHz": 2.48}}}, "structure": {"cell": {"a": 13.003, "b": 7.588, "c": 9.464}, "sites": [["Gd", "8g", 0.1618, 0.167, 0.25], ["Ir", "4a", 0, 0, 0], ["Ir", "8e", 0.3283, 0, 0], ["Al", "4c", 0, 0.8699, 0.25], ["Al", "8f", 0, 0.3337, 0.0473], ["Al", "8g", 0.1042, 0.5565, 0.25], ["Al", "16h", 0.1668, 0.1685, 0.5734]], "relaxed_in": "r²SCAN", "starting_structure": "a calculated one from the Materials Project"}, "ground_state": {"method": "r²SCAN", "program": "dft", "energy_above_hull_meV_per_atom": 0, "magnetic_order": "antiferromagnetic", "kind_of_order_is_decided_in_this_method": false}, "notes_on_the_results": {"notes": ["At Ir1, a coarser mesh of k-points changes the gradient by 7%.", "At Ir2, a coarser mesh of k-points changes the gradient by 16%.", "By Löwdin's projections in the DFT code, Ir1's d orbitals hold 8.15 electrons, and dxy + dx²−y² − (dxz + dyz)/2 − dz² is −0.02, with z along the axis of Vzz; Ir2's d orbitals hold 8.16 electrons, and dxy + dx²−y² − (dxz + dyz)/2 − dz² is 0.00, with z along the axis of Vzz. These counts move charge from anions to cations, so they compare only between sites with like neighbours, and to about 0.03 electron. A positive imbalance makes Vzz more positive, but uneven p orbitals, which aren't counted, often outweigh it.", "The gradient at Ir1 and Ir2 is less sure than the known error says.", "At Gd, Al1, Al2, Al3 and Al4, a coarser mesh of k-points may change the gradient by up to a quarter, or by 0.04 × 10²¹ V/m² where it is small.", "Where the asymmetry is near 1, Vzz's sign and axis say little.", "The remaining notes are on the crystal's structure and ground state.", "The magnetic order is undecided, since the lowest states are too close to rank with confidence."]}, "run_times": {"this_property": ["r²SCAN single point with electric field gradients (56 atoms, 120 k-points, spin-polarised): 1.7 min on 16 vCPUs (Intel Xeon).", "r²SCAN single point with electric field gradients on a coarser k-mesh as a check (56 atoms, 72 k-points, spin-polarised): 85 s on 16 vCPUs (Intel Xeon).", "r²SCAN single point (56 atoms, 96 k-points, spin-polarised): 3.3 min on 16 vCPUs (AMD EPYC).", "Together these used 1.7 vCPU-hours."]}}